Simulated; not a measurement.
{"formula": "WB", "space_group": "I4_1/amd", "property": "Raman spectrum", "method": {"name": "harmonic modes at Γ, from force constants by perturbation theory in r²SCAN", "program": "The DFT code, with our own scripts for the modes and their symmetries", "known_error": "In our tests on 8 metals, half of 23 measured Raman lines were met within 2.1%, but three were 13 to 15% off."}, "notes": ["The lines' areas aren't calculated.", "The k-points can move a metal's low modes far: in our tests a denser mesh raised one by half in one metal, and made a large imaginary one real in another.", "The values leave out spin–orbit coupling."], "caution": "Some of these results are doubtful; see the notes after them.", "structure": {"origin_choice": 2, "cell": {"a": 3.129, "c": 16.891}, "sites": [["W", "8e", 0, 0.25, 0.0719], ["B", "8e", 0, 0.25, 0.2188]], "relaxed_in": "r²SCAN", "starting_structure": "a measured one from the Crystallography Open Database"}, "values": {"lines_allowed_by_symmetry": 8, "strongest_line_cm-1": null, "strongest_line_percent_of_area": null, "strongest_line_efficiency_1e-9_per_cm_per_sr": null, "total_efficiency_1e-9_per_cm_per_sr": null, "lines": [{"frequency_cm-1": 127, "symmetry": "Eg", "kinetic_energy_and_motion": "W 99%"}, {"frequency_cm-1": 181, "symmetry": "Eg", "kinetic_energy_and_motion": "W 100%"}, {"frequency_cm-1": 182, "symmetry": "B1g", "kinetic_energy_and_motion": "W 100%"}, {"frequency_cm-1": 218, "symmetry": "A1g", "kinetic_energy_and_motion": "W 99%"}, {"frequency_cm-1": 575, "symmetry": "B1g", "kinetic_energy_and_motion": "B 100%; stretches B–B"}, {"frequency_cm-1": 582, "symmetry": "A1g", "kinetic_energy_and_motion": "B 99%; stretches B–B"}, {"frequency_cm-1": 588, "symmetry": "Eg", "kinetic_energy_and_motion": "B 100%"}, {"frequency_cm-1": 648, "symmetry": "Eg", "kinetic_energy_and_motion": "B 99%; stretches B–B"}], "optical_modes_by_where_symmetry_allows_them": {"Raman": "2A1g + 2B1g + 4Eg", "infrared": "A2u + 3Eu", "neither Raman nor infrared": "2B2u"}}, "ground_state": {"method": "r²SCAN", "program": "dft", "energy_above_hull_meV_per_atom": 0, "magnetic_order": "none"}, "notes_on_the_results": {"notes": ["In r²SCAN the crystal has no gap, so any laser would be in resonance.", "A separate calculation of its harmonic spectrum, by frozen waves, found no imaginary mode at its own wavevectors."]}, "run_times": {"this_property": ["r²SCAN DFPT Γ-point phonons with their ground state (8 atoms, 1,024 k-points): 7.4 min on 16 vCPUs (AMD EPYC)."]}}